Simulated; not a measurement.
{"formula": "MnF2·2H2O", "space_group": "C2/m", "property": "magnetic ground state among collinear orders", "method": {"name": "r²SCAN+U+rVV10 (U = 1.7 eV on Mn)", "program": "dft", "known_error": "On oxides and halides with a U in our tests, it told rightly whether a magnet has a net moment or is an antiferromagnet in 158 of 184, missed measured ordered moments by 0.3 μB on average, and gave an order to 10 of 11 that really have none. Its competing phases and elements may have used any of our builds. Put on one zero, their energies agreed within 0.13 meV per atom in nine of ten, but about one magnetic run in fifty ended in another state."}, "notes": ["The moments are spins alone, and a site's is that within a sphere whose radius is about 0.4 of its atom's shortest bond.", "In our tests on oxides of divalent Mn or Ni, the gap in r²SCAN with a U was mostly too narrow, by up to 1.8 eV."], "caution": "Some of these results are doubtful; see the notes after them.", "structure": {"cell": {"a": 6.377, "b": 7.859, "c": 3.241, "beta": 102.2}, "sites": [["Mn", "2a", 0, 0, 0], ["O", "4g", 0, 0.271, 0], ["H", "8j", 0.1021, 0.3449, 0.1853], ["F", "4i", 0.2255, 0, 0.5841]], "relaxed_in": "r²SCAN+U+rVV10 (U = 1.7 eV on Mn)", "starting_structure": "a calculated one, made by putting other elements into a structure from the Materials Project or the Crystallography Open Database and relaxing it with the learned potential PET-OMat"}, "values": {"magnetic_order": "antiferromagnetic", "kind_of_order_is_decided_in_this_method": true, "net_moment_μB_per_formula_unit": 0.0, "site_moments_μB": {"Mn": [4.26, -4.26], "F": [0.05, -0.05]}, "list_of_orders": [{"order": "the ground state's order (spins opposed in none of the Mn–Mn pairs at 3.24 Å and all at 5.06 Å)", "energy_meV_per_magnetic_atom": -1.2}, {"order": "spins opposed in none of the Mn–Mn pairs at 3.24 Å and half at 5.06 Å", "energy_meV_per_magnetic_atom": -0.6}, {"order": "spins opposed in half of the Mn–Mn pairs at 3.24 Å and half at 5.06 Å", "energy_meV_per_magnetic_atom": 0.0}, {"order": "parallel spins", "energy_meV_per_magnetic_atom": 0}, {"order": "spins opposed in all of the Mn–Mn pairs at 3.24 Å and none at 5.06 Å", "energy_meV_per_magnetic_atom": 1.1}]}, "ground_state": {"method": "r²SCAN+U+rVV10", "program": "dft", "energy_above_hull_meV_per_atom": 6}, "notes_on_the_results": {"notes": ["By their coarse meshes of k-points, the list's energies can be several meV off.", "Spins are parallel out to 3.24 Å, and opposed in all of the Mn–Mn pairs at 5.06 Å and in all at 5.63 Å. The spins form alternating (010) layers, 3.9 Å apart.", "This is the lowest state found from seven collinear starts. The list's distances and energies, per Mn, are from rougher runs with fewer k-points, on the structure relaxed from parallel spins. With the full k-points, and relaxed only where that promised a gain, this state lies 1.2 meV per Mn below parallel spins. Relaxing this order promised next to no gain, so its structure is the one to which the parallel start relaxed. The list leaves out further states, from +1.6 up."]}}